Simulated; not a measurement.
{"formula": "Na3Pm2AcS6", "space_group": "C2/m", "property": "relaxed structure and formation energy", "method": {"name": "r²SCAN+rVV10", "program": "our DFT code", "known_error": "On compounds with a large volume per atom in our tests, it missed measured formation enthalpies by 0.06 eV per atom and volumes by 1.7% on average."}, "notes": ["A learned potential took the relaxation's first steps, and DFT finished it. No distortion of lower symmetry was looked for, except any that an order of spins or orbitals brings, so the crystal may be unstable against one.", "The values with spin–orbit coupling rest on a further run, with no atom moved. All the others leave it out.", "The hull is built from a list of measured and predicted phases of these elements, in the same method. Most of those were relaxed by a learned potential and then loosely by DFT, which in a few left the potential's cell as it was.", "The density takes Pm's mass number as 145.", "A label such as Na1 counts that element's sites, in the structure's order.", "The formation energy is relative to bcc Na, double hcp Pm, fcc Ac and orthorhombic S₈.", "Our list of phases has no other structure of this formula, so none was compared.", "Pm is calculated as trivalent, with its 4f electrons held in the core, so their moment and levels are left out. Its PAW file is pslibrary's, regenerated with an added f projector that was set by agreement with VASP.", "Holding 4f in the core leaves false steps in formation energy from one lanthanide to the next. The energy above the hull mostly cancels these steps. A frozen 4f shell overstates the lanthanides' contraction. In our r²SCAN tests against measured cells, insulators' volumes were typically 2% too large with Pr or Nd and 1 to 2% too small with Dy to Tm, against 0.5% too large with Y, La or Lu.", "Promethium and actinium have no stable isotopes, so this crystal is radioactive.", "The gap in r²SCAN+rVV10 is usually too narrow, but the 4f levels that are left out, above all Pr's and Tb's, can really lie inside a wide gap, and make the real one narrower still.", "Its values with spin–orbit coupling are our DFT code's without it, plus the changes that VASP finds in r²SCAN, since our DFT code can't add it with our PAW files that hold 4f electrons in the core."], "values": {"formation_energy_eV_per_atom": -2.096, "energy_above_hull_meV_per_atom": 10, "band_gap_eV": 2.67, "gap_is_direct": false, "least_direct_gap_eV": 2.9, "density_g_per_cm3": 4.35, "volume_Å3_per_atom": 24.78, "magnetic_order_without_4f_moments": "none", "formation_energy_with_spin_orbit_eV_per_atom": -2.088, "band_gap_with_spin_orbit_eV": 2.65, "least_direct_gap_with_spin_orbit_eV": 2.86, "dimensions_of_bonding": 3, "is_polar": false, "nearest_neighbours_Å": {"Pm–S": 2.83, "Na–S": 2.87, "Ac–S": 2.95}, "neighbours": {"Na1": "6 S (2 at 2.87 and 4 at 3.00 Å) [NaS₆ octahedron]", "Na2": "6 S (2 at 2.88 and 4 at 3.00 Å) [NaS₆ octahedron]", "Pm": "6 S (4 at 2.83 and 2 at 2.84 Å) [PmS₆ octahedron, angles 85 to 92°]", "Ac": "6 S (4 at 2.95 and 2 at 2.96 Å) [AcS₆ octahedron, angles 86 to 94°]", "S1": "2 Pm at 2.84 Å, 3 Na (1 at 2.87 and 2 at 3.00 Å) and 1 Ac at 2.96 Å", "S2": "2 Pm at 2.83 Å, 3 Na (1 at 2.88 and 2 at 3.00 Å) and 1 Ac at 2.95 Å"}, "lowest_mixture_of_other_formulas": [{"formula": "NaPmS2", "space_group": "R-3m", "share_of_atoms": 0.667, "formation_energy_eV_per_atom": -2.103, "structure_is_by_analogy": true}, {"formula": "NaAcS2", "space_group": "I4_1/amd", "share_of_atoms": 0.333, "formation_energy_eV_per_atom": -2.11, "structure_is_by_analogy": true}], "energy_above_that_mixture_meV_per_atom": 10}, "structure": {"cell": {"a": 7.218, "b": 12.507, "c": 7.014, "beta": 110.1}, "sites": [["Na", "2a", 0, 0, 0], ["Na", "4g", 0, 0.3326, 0], ["Pm", "4h", 0, 0.1668, 0.5], ["Ac", "2d", 0, 0.5, 0.5], ["S", "4i", 0.2336, 0, 0.7406], ["S", "8j", 0.2473, 0.1733, 0.262]], "relaxed_in": "r²SCAN+rVV10", "before_relaxation": {"source": "a calculated one from the Alexandria database", "space_group": "C2/m", "cell": {"a": 7.264, "b": 12.587, "c": 7.117, "beta": 109.89}, "sites": [["Na", "2a", 0, 0, 0], ["Na", "4g", 0, 0.3318, 0], ["Pm", "4h", 0, 0.1667, 0.5], ["Ac", "2d", 0, 0.5, 0.5], ["S", "4i", 0.2323, 0, 0.736], ["S", "8j", 0.2491, 0.1731, 0.2666]]}}, "notes_on_the_results": {"notes": ["Through its 6 S, each Na shares edges with 6 Na, 4 Pm and 2 Ac, and corners with 4 Pm and 2 Ac. Through its 6 S, Pm shares edges with 6 Na, 3 Pm and 3 Ac, and corners with 6 Na. Through its 6 S, Ac shares edges with 6 Na and 6 Pm, and corners with 6 Na.", "No moments survive from a start with parallel spins.", "The band gap is indirect, from a point near k = (0.17, 0.17, −0.04) to the zone-boundary point k = (0, 1, 0). The least direct gap lies at the zone-boundary point k = (0.5, 0.5, −0.5). Here k is in the reciprocal axes of the conventional cell.", "In VASP's r²SCAN, the gap with spin–orbit coupling is 2.70 eV, against 2.72 eV without it."]}, "run_times": {"relaxation_and_ground_state": ["The learned potential PET-OMat, first guess at the structure, which DFT may not use (12 atoms): 6 s on 4 vCPUs (AMD EPYC).", "Our DFT code, r²SCAN+rVV10 single point (12 atoms, 36 k-points, spin-polarised): 1.7 min on 4 vCPUs (Intel Xeon).", "Our DFT code, r²SCAN+rVV10 single point (12 atoms, 135 k-points): 17 s on 16 vCPUs (Intel Xeon).", "Our DFT code, r²SCAN+rVV10 relaxation (12 atoms, 36 k-points, 7 steps): 66 s on 16 vCPUs (Intel Xeon).", "Our DFT code, r²SCAN+rVV10 single point with band energies, 2 runs (12 atoms, 36 k-points): 14 s (bands at 80 k-points) and 19 s (bands at 43 k-points) on 16 vCPUs (Intel Xeon)."]}}